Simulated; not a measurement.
{"formula": "Ag2Al2TeSe3", "space_group": "C2", "property": "point defect", "of": {"defect": "Sr on Ag's site"}, "method": {"name": "r²SCAN+rVV10 supercell at one k-point, searched from several starting structures in PBEsol, corrected for its size, and set against HSE06's band edges", "program": "VASP 6.6.1, with our DFT code for the band edges and the permittivity, and pydefect 0.10.1 for the correction"}, "notes": ["Charges from +1 to −1 were calculated, in a supercell of 48 atoms whose images lie 11.1 Å apart. There, at one mean-value k-point, away from Γ, VASP relaxed eleven defect structures with PBEsol, and then, with r²SCAN+rVV10, the best at each charge that the defect held. A relaxation stops, often at its first step in the second functional, once it is predicted to gain under 4 meV more in the first or 8 meV in the second, and that gain is counted. One that runs out of steps may have up to 50 meV left. The size correction (after Kumagai and Oba) uses a static permittivity of 8.4 to 8.9 by axis.", "Only the nearest neighbours are listed, so longer bonds may be left out.", "The remaining notes are on the crystal's structure and ground state.", "r²SCAN+rVV10 puts Cu's and Ag's filled d levels too high, so such a compound's gap is typically 0.6 to 1.1 eV too narrow, and can close."], "caution": "Some of these results are doubtful; see the notes after them.", "structure": {"cell": {"a": 12.573, "b": 6.013, "c": 6.137, "beta": 117.71}, "sites": [["Ag", "4c", 0.133, 0, 0.873], ["Al", "4c", 0.129, 0.5251, 0.3892], ["Te", "2a", 0, 0.2886, 0], ["Se", "2b", 0, 0.7369, 0.5], ["Se", "4c", 0.2495, 0.2697, 0.7107]], "relaxed_in": "r²SCAN+rVV10", "starting_structure": "a calculated one from the Open Quantum Materials Database"}, "values": {"host_band_gap_eV": 2.19, "stable_charges": [1, 0], "transition_levels": [{"charges": "+1/0", "above_valence_band_eV": 2.16, "below_conduction_band_eV": 0.03, "kind": "shallow donor"}], "formation_energy_with_fermi_level_at_valence_band_top_eV": {"+1": 0.33, "0": 2.49, "-1": 5.38}, "formation_energy_with_fermi_level_in_mid_gap_eV": 1.42, "growth_for_these_energies": {"favours_the_defect": "most", "chemical_potentials_from_elements_at_0_K_eV": {"Sr": -4.37, "Ag": 0.0}, "in_equilibrium_with": ["the phases into which the crystal would decompose, in its place", "elemental Ag", "solid Ag₂Te from our own calculations", "solid Al₂Se₃ (structure by analogy)", "solid AgAlTe₂ from the Materials Project", "solid SrAl₂Se₄ from the Materials Project"]}}, "ground_state": {"method": "r²SCAN+rVV10", "program": "our DFT code", "energy_above_hull_meV_per_atom": 29, "magnetic_order": "none"}, "notes_on_the_results": {"notes": ["Aligned by the mean electrostatic potential, HSE06's valence-band top lies 0.38 eV below r²SCAN+rVV10's, and its conduction-band bottom 0.15 eV above r²SCAN+rVV10's, whose gap is 1.66 eV with the supercell's settings. These values leave out spin–orbit coupling, which narrows the ground state's gap by 0.06 eV. Unless it is said below, a deep level stays put while those edges move, so its depth changes by that edge's shift.", "The level (+1/0) is shallow: no deeper state of its electron was found by a search that began in PBEsol, and a hydrogen-like model with a calculated band mass of 0.17 free-electron masses binds it by roughly 0.03 eV. No negative state was found to be stable in the gap (though the crossing (+1/−1) lies only 0.34 eV inside the conduction band).", "At a charge of +1, it has 3 Se at 2.89 to 2.95 Å, 2 Te at 3.21 to 3.66 Å and 1 Ag at 3.47 Å, where Ag had 3 Se at 2.64 to 2.67 Å and 1 Te at 2.76 Å, and lies 0.7 Å off the site.", "At a charge of −1 it or the atoms near it can rearrange, but the best such structure that was found misses being stable by 0.70 eV where it comes nearest: it has 3 Se at 2.93 to 2.97 Å, 1 Al at 3.13 Å, 1 Te at 3.19 Å and 1 Ag at 3.47 Å, where Ag had 3 Se at 2.64 to 2.67 Å and 1 Te at 2.76 Å, and lies 0.5 Å off the site.", "These energies put the crystal 29 meV per atom above its competing phases of other formulas, which is within the functional's error, so it is taken as level with them, which narrows the chemical potentials' range or fixes them.", "At a charge of −1 at least one starting structure didn't settle, or rearranged the whole cell, and is left out."], "on_the_method": {"known_error": "Twenty donors' levels were 0.15 eV from measured ones on average, but the seven deeper than 0.1 eV were 0.4 off and the worst 1.4; formation energies were 0.5 eV off for Schottky and Frenkel pairs, nearly all in halides, and a like calculation of neutral oxygen vacancies was 0.8 eV off."}}, "run_times": {"this_property": ["Our DFT code, r²SCAN single point, 2 runs (8 atoms): 8 s (50 k-points) and 30 s (200 k-points) on 4 vCPUs.", "Our DFT code, r²SCAN single point with band energies, 2 runs (8 atoms, 50 k-points): 9 s (bands at 5 k-points) and 18 s (bands at 106 k-points) on 4 vCPUs (AMD EPYC).", "Our DFT code, HSE06 single point with band energies (8 atoms, 50 k-points, bands at 3 k-points): 92 s on 16 vCPUs (AMD EPYC).", "Our DFT code, r²SCAN single point with band energies (8 atoms, 5×5×5 k-mesh, bands at 4 k-points): 18 s on 4 vCPUs (AMD EPYC).", "Our DFT code, r²SCAN DFPT Γ-point phonons, permittivity and Born charges with their ground state (8 atoms, 75 k-points, 7×7×7 k-mesh for the density and further k-points of its own for the field's response): 78 s on 16 vCPUs (AMD EPYC).", "pydefect, finite-size charge corrections, 10 runs: 2 to 4 s each on 4 vCPUs (AMD EPYC), summing to 33 s.", "Its runs, timed or not, include those on the perfect crystal, and any on an element, but not those behind its hull of competing phases."]}}